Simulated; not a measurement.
{"formula": "ZrTe2", "space_group": "P-3m1", "property": "orbital make-up of the electronic states", "method": {"name": "r²SCAN+rVV10, with Löwdin's projections of the states", "program": "our DFT code", "known_error": "In our tests on 61 crystals, our DFT code and VASP agreed within 0.05 eV on a centre and 1 point on a share nine times in ten, but another choice of orbitals often changes a share by 10 to 60% of itself, and typically moves a centre by 0.1 eV, or by 0.3 for an early metal's d and 0.7 for a metal's p."}, "notes": ["Our DFT code projects the states on free atoms' orbitals, made orthogonal by Löwdin's method, and our own script averages over energy, so counts and shares are approximate.", "A shell's centre is the mean energy of the middle 80% of its filled states, over all its element's atoms, and its marks are the means around their 10% and 90% points. Its count includes its share of the bonds, so a formally empty shell has one too.", "Energies are from the Fermi level, and states are counted down to −17 eV. A shell may have gaps between its marks, so its centre is a mean and needn't be a level. Weight in a distant band can pull a mark far out, and the centre too.", "Densities of states are of both spins, and are converged to about 5%, except beside narrow peaks and in dips. Those at the Fermi level are averaged over about 0.1 eV, so beside a steep edge they take in its tail.", "The rest of the states lies in shells that aren't named, such as most elements' outer s, or in no orbital, as between the atoms. Most metals' empty p shells aren't projected on, so their neighbours' counts and shares take in part of that weight.", "These states are calculated without spin–orbit coupling, which would split Te 5p."], "values": {"filled_shells": {"Zr 4d": {"electrons_per_atom": 2.8, "centre_eV": null, "lower_mark_eV": null, "upper_mark_eV": -1.4}, "Te 5s": {"electrons_per_atom": 1.8, "centre_eV": -11.11, "lower_mark_eV": -11.7, "upper_mark_eV": -8.6}, "Te 5p": {"electrons_per_atom": 4.4, "centre_eV": -2.7, "lower_mark_eV": -4.3, "upper_mark_eV": -1.2}}, "states_at_the_fermi_level_per_eV_per_atom": 0.2, "mean_states_per_eV_per_atom_in_ranges_from_the_fermi_level": {"−1.5 to 0 eV": 0.44, "−0.3 to 0 eV": 0.14, "0 to 0.3 eV": 0.29, "0 to 1.5 eV": 0.54}, "shares_at_the_fermi_level_percent": {"Zr 4d": 54, "Te 5p": 42, "Te 5s": 1, "the rest": 3}, "states_at_the_fermi_level_per_eV_per_atom_of_its_element": {"Zr 4d": 0.32, "Te 5s": 0.003, "Te 5p": 0.13}}, "structure": {"cell": {"a": 3.991, "c": 6.723}, "sites": [["Zr", "1a", 0, 0, 0], ["Te", "2d", "1/3", "2/3", 0.2631]], "relaxed_in": "r²SCAN+rVV10", "starting_structure": "a calculated one from the Materials Project"}, "ground_state": {"method": "r²SCAN+rVV10", "program": "our DFT code", "energy_above_hull_meV_per_atom": 0, "magnetic_order": "none"}, "notes_on_the_results": {"notes": ["Part of Zr 4d lies far down, among the s bands, which pull its lower mark down to −7.5 eV, and can pull its centre too, which comes out at −2.84 eV, so neither is given as a value.", "Within 1.5 eV of the Fermi level the density of states, per eV and atom and averaged over about 0.1 eV, is highest (0.96) at −1.45 eV. Within 1.5 eV of the Fermi level it is lowest (0.13) at −0.15 eV.", "The remaining notes are on the crystal's structure and ground state.", "Spin–orbit coupling takes the ground state's density of states at the Fermi level from 0.20 to 0.26 per eV per atom."]}, "run_times": {"this_property": ["Our DFT code, r²SCAN+rVV10 single point with density of states (3 atoms, 600 k-points, 3,610-point k-mesh for the density of states): 13 s on 4 vCPUs (AMD EPYC)."]}}